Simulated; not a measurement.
{"property": "XPS core-level shifts at a defect", "host": "β-Ga₂O₃", "formula": "Ga2O3", "space_group": "C2/m", "defect": "Na on a site of Ga", "symbol": "Na_Ga(-2)", "charge": -2, "series": ["Core-level shifts of the host's atoms around a guest on a site of Ga in β-Ga₂O₃"], "method": "Every value is calculated by DFT, and not measured, in the plane-wave PAW program VASP 6.6.1. The cell has 170 sites, on a lattice from r²SCAN in our DFT code, with one mean-value k-point, a cutoff of 410 eV, a finer grid for the density than usual and the PAW files Ga_d_GW, Na_pv and O. The start is the lowest state of this charge in an earlier search of many sites, shapes and spins, in r²SCAN and HSE06. Its relaxation is in the meta-GGA r²SCAN, as a closed shell. That state's bonds, charges and core levels are used to choose at most three atoms, within 5.5 Å of the defect. On that structure, r²SCAN, the screened hybrid HSE06 and the GGA PBEsol give each one's binding energy as the difference of two total energies (ΔSCF), without and with a whole core hole. Its electron leaves the cell, the valence electrons relax, and the atoms and the other core electrons are held. The hole has no spin, and there is no spin–orbit coupling. Such an energy holds a constant of the PAW file, so only its shift is given, from a reference in the same supercell. Our own code aligns each cell with the perfect one by its far atoms' core levels, and takes out the potential of a charged defect's images, as Kumagai and Oba's point charges (Phys. Rev. B 89, 195205) in the crystal's calculated static permittivity. Bader charges are from critic2, with the smooth valence density summed in the whole density's basins, so they can differ from all-electron ones. The warm-ups start from neutral atoms' density, which in a charged cell draws a harmless warning from VASP's mixer (BRMIX).", "definitions": "A positive shift is to a higher binding energy. It's that between two peaks of one sample, with one Fermi level, in the limit of few defects. A defect that moves the Fermi level also moves all the peaks together, which isn't counted. A charged defect's own potential is counted, with no screening by free carriers or by a nearby defect of the other sign. The initial-state part is from the Kohn–Sham core level in the ground state, and the screening part is the rest, which is negative where the electrons screen the hole better than at the reference. The final state is the one that an SCF with a closed shell reached, and there are no satellites, widths or intensities. Few atoms lie beside a dilute defect, so a shift doesn't show that its peak could be seen. A small v is a vacancy.", "lab_check": "This method missed its lab check, whose mark was a mean miss of 25%. On 36 shifts of a host's atom with one or two known bonds changed, r²SCAN's mean miss was 0.63 eV, or 56% of the measured shifts' mean size (59% in HSE06 and 52% in PBEsol). Of the 34 that were measured at 0.3 eV or more, it gave 33 the right sign and 1 almost no shift, but it gave the smaller shift of Si–H in silicon the wrong sign. All are lines of O, C, Si, Ge or As, so no metal's line was checked, and none was measured at a lone defect in a bulk crystal. They are of the same bond at a surface, at an interface or in a film, where its strain, screening and charge differ. Our shift was too large in 13 of the 14 where our defect was charged (mostly O–H), and too small in 15 of the 22 where it was neutral. On 6 shifts between two forms of a guest, mostly in heavily doped or implanted samples, r²SCAN's mean miss was 2.55 eV (89%), with every sign right. Most of that miss is from two shifts in SiO₂ between forms of opposite charge, which it made about 2.5 times too large.", "known_error": "In our tests in r²SCAN, a cell about twice as large moved 35 shifts at 16 charged defects by a mean 0.02 eV (1.5% of their mean size) and at most 0.08, and 12 shifts at 6 neutral ones by a mean 0.04 eV (6%) and at most 0.15, at a deep defect in silicon. A cutoff of 600 eV with harder PAW files for the light elements moved 20 shifts by a mean 0.01 eV (0.7%). Like atoms' core levels in the perfect cells differ by up to 0.04 eV, and mostly by under 0.01, so a shift of under 0.1 eV means little. Searching 47 defects again, with three times the random moves, found a state that was over 0.1 eV lower at 5 of their 154 stable charges (3%), all in oxides.", "notes": ["Na's own line isn't given, as this defect is the reference for Na's other forms in this crystal."], "lines": [{"line": "O 1s", "atom": "O2", "which": "the O whose bonds the defect changes most, or one of several such, which is on or near a site of its own, 2.1 Å from the nearest part of the defect", "neighbours_in_r²SCAN": "2 Ga at 1.78 Å and 1 Na at 2.11 Å", "Bader_charge_in_r²SCAN_e": -1.3, "against": "the line of O on the same kind of site in the perfect crystal", "shift_eV": {"r²SCAN": -1.69, "HSE06": -1.73, "PBEsol": -1.64}, "shift_from_the_mean_line_of_all_its_sites_eV": {"r²SCAN": -1.57, "HSE06": -1.6, "PBEsol": -1.53}, "agreement_between_methods": "The three methods agree on the sign. They span 0.09 eV, or 5% of their mean size.", "parts_in_r²SCAN_eV": {"initial_state": -1.81, "screening": 0.12}, "alignment_and_images_included_in_r²SCAN_eV": -0.62, "reference_sites_in_r²SCAN": [{"share": 0.33, "neighbours": "4 Ga at 1.87 to 2.08 Å", "Bader_charge_e": -1.31, "shift_from_the_mean_eV": 0.1}, {"is_this_atom's": true, "share": 0.33, "neighbours": "3 Ga at 1.84 to 1.94 Å", "Bader_charge_e": -1.3, "shift_from_the_mean_eV": 0.12}, {"share": 0.33, "neighbours": "3 Ga at 1.84 to 1.94 Å", "Bader_charge_e": -1.3, "shift_from_the_mean_eV": -0.22}]}, {"line": "Ga 2p", "atom": "Ga9", "which": "of the Ga at and around the defect, the one with the largest initial-state shift, which is on or near a site of its own, 3.0 Å from the nearest part of the defect", "neighbours_in_r²SCAN": "6 O at 1.87 to 2.13 Å", "Bader_charge_in_r²SCAN_e": 1.99, "against": "the line of Ga on the same kind of site in the perfect crystal", "shift_eV": {"r²SCAN": -0.96, "HSE06": -0.98, "PBEsol": -0.92}, "shift_from_the_mean_line_of_all_its_sites_eV": {"r²SCAN": -1.0, "HSE06": -1.02, "PBEsol": -0.99}, "agreement_between_methods": "The three methods agree on the sign. They span 0.06 eV, or 6% of their mean size.", "parts_in_r²SCAN_eV": {"initial_state": -0.96, "screening": 0.0}, "alignment_and_images_included_in_r²SCAN_eV": -0.61, "reference_sites_in_r²SCAN": [{"share": 0.5, "neighbours": "4 O at 1.84 to 1.87 Å", "Bader_charge_e": 1.91, "shift_from_the_mean_eV": 0.04}, {"is_this_atom's": true, "share": 0.5, "neighbours": "6 O at 1.94 to 2.08 Å", "Bader_charge_e": 2.0, "shift_from_the_mean_eV": -0.04}]}], "structure_in_r²SCAN": {"shape": "One Na lies on a 6-fold site of Ga, with 6 O at 2.11 to 2.29 Å. The site of Ga that holds Na is of kind 2 of 2, which has 6 O at 1.94 to 2.07 Å in the perfect crystal.", "largest_force_eV_per_Å": 0.03, "nearest_and_most_shifted_atoms": {"columns": "atom, x, y and z (Å from the defect's middle), Bader charge (e), and initial-state shift (eV; Ga 2p and O 1s) from its own site in the perfect crystal, or for one of the defect's own atoms from its reference", "rows": ["Na1 0.000 0.000 0.000 +0.84 –", "O2 -2.085 0.001 -0.345 -1.30 -1.81", "O3 0.537 -1.745 -1.219 -1.31 -1.74", "O4 0.539 1.747 -1.224 -1.31 -1.73", "O5 2.023 0.002 0.878 -1.31 -1.47", "O6 -0.158 1.707 1.509 -1.31 -1.38", "O7 -0.161 -1.705 1.516 -1.31 -1.38", "Ga8 -0.017 -3.011 0.038 +1.99 -0.95", "Ga9 -0.011 3.016 0.029 +1.99 -0.96", "Ga10 1.679 -1.502 2.120 +2.00 -0.87", "Ga11 1.680 1.509 2.116 +2.00 -0.87", "Ga12 3.154 0.002 -0.550 +1.91 -0.74", "Ga13 -0.124 -1.537 -2.864 +1.89 -0.84", "Ga14 -0.127 1.545 -2.868 +1.89 -0.84", "O15 -1.118 0.003 -3.161 -1.30 -0.51", "Ga16 -2.969 1.523 -0.605 +1.90 -0.89"]}, "primitive_cell_Å": ["0.0000 3.0398 0.0000", "-1.3888 0.0000 5.6410", "6.1283 -1.5199 0.0022"], "supercell_matrix": [[-2, -2, -1], [-4, 1, 0], [1, -1, -2]], "nearest_image_Å": 12.6}, "run_times": ["r²SCAN relaxation in VASP, with core levels and a triplet's single point (170 atoms): 1,971 s on 16 vCPUs (AMD EPYC).", "r²SCAN relaxation of the perfect cell in VASP, with core levels (170 atoms): 1,010 s on 16 vCPUs (AMD EPYC).", "r²SCAN single point in VASP, and its Bader charges in critic2, 2 runs (170 atoms): 614 to 909 s each on 16 vCPUs (AMD EPYC).", "r²SCAN single points without a core hole and with each, in VASP, from a semilocal warm-up, 3 runs (170 atoms): 1,488 to 2,180 s each on 16 vCPUs (AMD EPYC).", "HSE06 single point without a core hole, in VASP, from a semilocal warm-up, 2 runs (170 atoms): 2,212 to 2,408 s each on 16 vCPUs (AMD EPYC).", "HSE06 single point with a core hole, in VASP, from a semilocal warm-up, 7 runs (170 atoms): 2,048 to 3,574 s each on 16 vCPUs (AMD EPYC, Intel Xeon).", "PBEsol single points without a core hole and with each, in VASP, from a semilocal warm-up, 3 runs (170 atoms): 679 to 742 s each on 16 vCPUs (AMD EPYC).", "PBEsol single point without a core hole, in VASP, from a semilocal warm-up (170 atoms): 371 s on 16 vCPUs (AMD EPYC)."]}